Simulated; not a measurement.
{"formula": "HfS2", "space_group": "R-3m", "property": "point defect", "of": {"defect": "O on S's site"}, "method": {"name": "DD-RSH-CAM supercell at one k-point, with the atoms held where r²SCAN+rVV10 left them after a search in PBEsol, and corrected for its size", "program": "VASP 6.6.1, with our DFT code for the band gap and the permittivities, and pydefect 0.10.1 for the correction", "known_error": "This sort of defect wasn't checked systematically, but donors' levels deeper than 0.1 eV were 0.4 eV from measured ones on average, and anion vacancies' 0.2 eV."}, "notes": ["Charges from +2 to −2 were calculated, in a supercell of 48 atoms whose images lie 10.3 Å apart. There, at one mean-value k-point, away from Γ, VASP relaxed 15 defect structures with PBEsol, and then, with r²SCAN+rVV10, the best at each charge that the defect held. A relaxation stops, often at its first step in the second functional, once it is predicted to gain under 4 meV more in the first or 8 meV in the second, and that gain is counted. One that runs out of steps may have up to 50 meV left. The size correction (after Kumagai and Oba) uses a static permittivity of 5 to 36 by axis.", "An electron that might trap itself beside it wasn't sought. Only the nearest neighbours are listed, so longer bonds may be left out.", "The remaining notes are on the crystal's structure and ground state.", "The gap in r²SCAN+rVV10 is typically 20 to 30% too narrow, by our tests."], "caution": "The crystal's structure or ground state is in some doubt; see the notes after the results.", "structure": {"cell": {"a": 3.633, "c": 18.021}, "sites": [["Hf", "3a", 0, 0, 0], ["S", "6c", 0, 0, 0.2536]], "relaxed_in": "r²SCAN+rVV10", "starting_structure": "a calculated one from the Alexandria database"}, "values": {"host_band_gap_eV": 2.03, "stable_charges": [0], "transition_levels": []}, "ground_state": {"method": "r²SCAN+rVV10", "program": "our DFT code", "energy_above_hull_meV_per_atom": 7, "magnetic_order": "none"}, "notes_on_the_results": {"notes": ["VASP then ran DD-RSH-CAM on one of the defect's structures and on the perfect cell, with the atoms held. Those are the states that were stable in r²SCAN or might become so, and the hybrid hasn't tested any other charge. The valence-band top is the perfect cell's highest level, moved by r²SCAN's step from its k-point to the true top, and the gap of 2.0 eV is DD-RSH-CAM's by our DFT code. These values leave out spin–orbit coupling, which hardly changes the ground state's gap. DD-RSH-CAM's share of exact exchange falls from 100% at short range to 14% at long range, which is the inverse of the crystal's electronic permittivity, and is half way between at 0.4 Å. Where a band edge is made of d levels whose shell isn't full, DD-RSH-CAM's gap can be far too wide: by 1 to 3 eV in the monoxides from MnO to NiO (Liu et al., 2020, J. Phys.: Condens. Matter 32, 015502). In our tests it is 0.7 eV too wide in TiO₂, whose shell is empty, and in LiCoO₂, whose cobalt has no moment, it is 6.5 eV where HSE06 gives 4.2.", "The defect is neutral at every Fermi level, with no level found in the gap. No positive state was found to be stable in the gap. No negative state was found to be stable in the gap.", "Counting from the valence-band top, the study from r²SCAN+rVV10's energies, in HSE06's gap of 1.8 eV, has no level in the gap.", "At a charge of 0, it has 3 Hf at 2.09 Å, where S had 3 Hf at 2.54 Å, and lies 0.8 Å off the site.", "The remaining notes are on the crystal's structure and ground state.", "The crystal lies 7 meV per atom above another structure of this formula, in space group P-3m1."]}, "run_times": {"this_property": ["Our DFT code, r²SCAN DFPT permittivity and Born charges with their ground state (3 atoms, 242 k-points, further k-points of its own for the field's response): 16 s on 4 vCPUs (AMD EPYC).", "Our DFT code, RPA@r²SCAN dielectric matrix at one q-point with its ground state (3 atoms, 16 k-points, 616 empty bands, 150 eV screening cutoff): 5 s on 4 vCPUs (AMD EPYC).", "Our DFT code, DD-RSH-CAM single point (3 atoms, 256 k-points): 21 s on 16 vCPUs (AMD EPYC).", "Our DFT code, DD-RSH-CAM's screened stand-in single point with band energies (3 atoms, 256 k-points, bands at 3 k-points): 23 s on 16 vCPUs (AMD EPYC).", "Our DFT code, r²SCAN single point, 2 runs (3 atoms): 3 s (196 k-points) and 4 s (500 k-points) on 4 vCPUs (AMD EPYC).", "Our DFT code, r²SCAN single point with band energies, 3 runs (3 atoms): from 5 s (196 k-points, bands at 16 k-points) to 6 s (196 k-points, bands at 99 k-points) on 4 vCPUs (AMD EPYC), summing to 16 s.", "Our DFT code, HSE06 single point with band energies (3 atoms, 256 k-points, bands at 3 k-points): 31 s on 16 vCPUs (AMD EPYC).", "Our DFT code, r²SCAN DFPT Γ-point phonons, permittivity and Born charges with their ground state (3 atoms, 242 k-points, further k-points of its own for the field's response): 21 s on 4 vCPUs (AMD EPYC).", "pydefect, finite-size charge corrections, 18 runs: 2 to 3 s each on 4 vCPUs, summing to 43 s.", "Its runs, timed or not, include those on the perfect crystal, and the semilocal search for the defect's structures."]}}